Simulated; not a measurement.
{"formula": "Ba2GaSe4", "space_group": "P2_1/c", "property": "a calculation that gave no result", "of": "relaxed structure and ground state", "method": {"name": "r²SCAN", "program": "VASP 6.6.1", "in_general": "The crystal is relaxed with density functional theory in VASP, a plane-wave PAW code, using r²SCAN, a meta-GGA functional, with spin. DFT starts from a learned potential's guess (PET-MAD or PET-OMat) where that lies near the starting structure, and from the starting structure too where the guess goes far. A few collinear magnetic orders are tried wherever a moment survives, and the relaxation keeps the starting symmetry unless such an order lowers it. All this is at 0 K, for perfectly ordered crystals, without zero-point energy, spin–orbit coupling, a Hubbard U or long-range dispersion forces. VASP gives the energies, forces and stresses, and our own optimiser moves the atoms and the cell, with the stress corrected for the finite cutoff."}, "notes": ["Its times may leave out other runs that it had begun."], "structure": {"relaxed_in": null, "starting_structure": "a calculated one from the Materials Project", "before_relaxation": {"space_group": "P2_1/c", "cell": {"a": 13.436, "b": 6.541, "c": 21.035, "beta": 104.29}, "sites": [["Ba", "4e", 0.0275, 0.2315, 0.1876], ["Ba", "4e", 0.1184, 0.2372, 0.462], ["Ba", "4e", 0.3542, 0.7432, 0.4515], ["Ba", "4e", 0.3932, 0.235, 0.2838], ["Ga", "4e", 0.1965, 0.6831, 0.5998], ["Ga", "4e", 0.3849, 0.1769, 0.5982], ["Se", "4e", 0.0793, 0.7272, 0.1644], ["Se", "4e", 0.1108, 0.735, 0.4827], ["Se", "4e", 0.1867, 0.0503, 0.3258], ["Se", "4e", 0.1879, 0.0802, 0.8251], ["Se", "4e", 0.2286, 0.1868, 0.1258], ["Se", "4e", 0.3726, 0.693, 0.1157], ["Se", "4e", 0.3837, 0.2453, 0.4857], ["Se", "4e", 0.4579, 0.7362, 0.3218]]}}, "notes_on_the_results": {"notes": ["It was stopped before it finished."]}, "run_times": {"this_calculation": ["The learned potential PET-MAD, first guess at the structure, which DFT may not use (56 atoms): 14 s on 4 vCPUs (AMD EPYC).", "VASP, r²SCAN single point (56 atoms, 4 k-points, spin-polarised, light settings): 58 min on 16 vCPUs (Intel Xeon).", "The learned potential PET-OMat, finite-difference Hessian to precondition DFT's relaxation (56 atoms): 16 s on 4 vCPUs (Intel Xeon).", "VASP, r²SCAN relaxation (56 atoms, 4 k-points, 3 steps): 35 min on 32 vCPUs (AMD EPYC).", "VASP, r²SCAN single point, unfinished (56 atoms, 18 k-points): 6.0 h on 16 vCPUs (AMD EPYC).", "Together these used 130 vCPU-hours."]}}